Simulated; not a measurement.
{"formula": "SbPS4", "space_group": "P-1", "property": "point defect", "of": {"defect": "As on S's site", "site": ["S", "2i", 0.1953, 0.8671, 0.7469]}, "method": {"name": "r²SCAN+rVV10 supercell at one k-point, searched from several starting structures in PBEsol, corrected for its size, and set against HSE06's band edges", "program": "VASP 6.6.1, with our DFT code for the band edges and the permittivity, and pydefect 0.10.1 for the correction", "known_error": "Twenty-four acceptors' levels were 0.26 eV from measured ones on average, and mostly too deep; formation energies were 0.5 eV off for Schottky and Frenkel pairs, nearly all in halides, and a like calculation of neutral oxygen vacancies was 0.8 eV off."}, "notes": ["The remaining notes are on the crystal's structure and ground state.", "The gap in r²SCAN+rVV10 is typically 20 to 30% too narrow, by our tests."], "caution": "Some of these results are doubtful; see the notes after them.", "values": {"host_band_gap_eV": 2.75, "stable_charges": [1, 0, -1], "transition_levels": [{"charges": "+1/0", "above_valence_band_eV": 1.02, "below_conduction_band_eV": 1.72}, {"charges": "0/-1", "above_valence_band_eV": 1.04, "below_conduction_band_eV": 1.71}], "formation_energy_with_fermi_level_at_valence_band_top_eV": {"+1": 0.04, "0": 1.06, "-1": 2.1}, "formation_energy_with_fermi_level_in_mid_gap_eV": 0.73, "growth_for_these_energies": {"favours_the_defect": "most", "chemical_potentials_from_elements_at_0_K_eV": {"As": 0.0, "S": -0.44}, "in_equilibrium_with": ["elemental As", "elemental P", "solid Sb₂S₃ from the Materials Project"]}, "unpaired_electrons": {"+1": 0, "0": 1, "-1": 0}, "capture_of_a_carrier": {"charge_before": 0, "captures": "electron", "zero_phonon_line_eV": 1.71, "relaxation_energy_eV": 0.72, "mean_phonon_energy_meV": 25, "huang_rhys_factor": null, "classical_barrier_to_nonradiative_capture_eV": 0.34, "emission_peak_if_radiative_eV": 0.99, "emission_width_at_300_K_eV": 0.47}}, "structure": {"cell": {"a": 6.322, "b": 13.014, "c": 22.477, "alpha": 89.91, "beta": 90.07, "gamma": 93.39}, "sites": [["Sb", "2i", 0.085, 0.4965, 0.3203], ["Sb", "2i", 0.1194, 0.773, 0.0878], ["Sb", "2i", 0.1436, 0.9837, 0.342], ["Sb", "2i", 0.3522, 0.9945, 0.8212], ["Sb", "2i", 0.385, 0.2706, 0.5869], ["Sb", "2i", 0.4142, 0.4834, 0.8418], ["P", "2i", 0.066, 0.4323, 0.1751], ["P", "2i", 0.114, 0.7965, 0.4467], ["P", "2i", 0.1411, 0.023, 0.1287], ["P", "2i", 0.3572, 0.9337, 0.6752], ["P", "2i", 0.3999, 0.2946, 0.9451], ["P", "2i", 0.4267, 0.5197, 0.6295], ["S", "2i", 0.0066, 0.5787, 0.1997], ["S", "2i", 0.0317, 0.76, 0.3612], ["S", "2i", 0.0502, 0.9126, 0.1895], ["S", "2i", 0.1194, 0.9032, 0.8997], ["S", "2i", 0.1548, 0.1983, 0.5022], ["S", "2i", 0.1578, 0.9253, 0.6037], ["S", "2i", 0.189, 0.1911, 0.9845], ["S", "2i", 0.2133, 0.6468, 0.8476], ["S", "2i", 0.2424, 0.6308, 0.6615], ["S", "2i", 0.1953, 0.8671, 0.7469], ["S", "2i", 0.2645, 0.4458, 0.5601], ["S", "2i", 0.2671, 0.4364, 0.943], ["S", "2i", 0.211, 0.3665, 0.2474], ["S", "2i", 0.282, 0.938, 0.4431], ["S", "2i", 0.2838, 0.9471, 0.0599], ["S", "2i", 0.2626, 0.424, 0.1036], ["S", "2i", 0.301, 0.6949, 0.4873], ["S", "2i", 0.2962, 0.4068, 0.3998], ["S", "2i", 0.3539, 0.1345, 0.1595], ["S", "2i", 0.3331, 0.7017, 0.0025], ["S", "2i", 0.3852, 0.1469, 0.348], ["S", "2i", 0.4526, 0.0795, 0.7004], ["S", "2i", 0.4726, 0.2599, 0.8594], ["S", "2i", 0.4906, 0.409, 0.6901]], "relaxed_in": "r²SCAN+rVV10", "starting_structure": "a measured one from the Crystallography Open Database"}, "ground_state": {"method": "r²SCAN+rVV10", "program": "our DFT code", "energy_above_hull_meV_per_atom": 0, "magnetic_order": "none"}, "notes_on_the_results": {"notes": ["Charges from +1 to −1 were calculated, in a supercell of 144 atoms whose images lie 12.6 Å apart. There, at one mean-value k-point, away from Γ, VASP relaxed twelve defect structures with PBEsol, and then, with r²SCAN+rVV10, the best at each charge that the defect held. A relaxation stops, often at its first step in the second functional, once it is predicted to gain under 4 meV more in the first or 8 meV in the second, and that gain is counted. One that runs out of steps may have up to 50 meV left. The size correction (after Kumagai and Oba) uses a static permittivity of 7 to 22 by axis. Of three sites it is on the one that is lowest at a charge of −1, by 0.15 and 0.43 eV in PBEsol. Its other charges were started only there, and on another site its levels may differ. Of the 24 sites that S has, only three were calculated.", "Aligned by the mean electrostatic potential, HSE06's valence-band top lies 0.31 eV below r²SCAN+rVV10's, and its conduction-band bottom 0.25 eV above r²SCAN+rVV10's, whose gap is 2.19 eV with the supercell's settings. These values leave out spin–orbit coupling, which narrows the ground state's gap by 0.04 eV. Unless it is said below, a deep level stays put while those edges move, so its depth changes by that edge's shift.", "At a charge of −1, it has 1 P at 2.27 Å and 2 Sb at 2.67 to 2.92 Å, where S had 1 P at 2.07 Å and 1 Sb at 2.52 Å, and lies 0.4 Å off the site. At a charge of 0, with one unpaired electron and 67% of the atoms' spin on one As, it has 1 P at 2.30 Å and 1 Sb at 2.66 Å, where S had 1 P at 2.07 Å and 1 Sb at 2.52 Å, and lies 0.3 Å off the site. At a charge of +1, it has 1 S at 2.36 Å, 1 P at 2.37 Å and 1 Sb at 2.65 Å, where S had 1 P at 2.07 Å and 1 Sb at 2.52 Å, and lies 0.5 Å off the site, and one S atom has moved 1.1 Å towards the defect's site.", "At a charge of 0 the defect can capture an electron from the conduction-band bottom, which frees 1.71 eV. The atoms then move, by 9.8 amu^½ Å in mass-weighted distance, and give 0.72 eV to phonons, so the emission peaks at 0.99 eV. Of that relaxation, 0.13 eV is the correction for the cell's size, mostly for the ions' polarisation beyond it. The motion and its forces are only those within the cell. By the forces that set off that motion, the phonons' mean energy is 25 meV, and so the Huang–Rhys factor is 29. That makes the band 0.32 eV wide at half its height in the cold, and 0.47 eV at 300 K. The two states' parabolas cross 0.34 eV up, which is the classical barrier to capture without light. Any error in HSE06's gap passes into these energies. Stiff modes rule the phonons' mean energy, and far softer ones the atoms' motion, so that Huang–Rhys factor can't be trusted. The electron is taken from its band's edge, though by this method it first traps itself in this crystal, by 0.27 eV, which would lower the zero-phonon line by as much. In our tests in GaN, this method's emission peaks were 0.15 to 0.9 eV too low.", "With the Fermi level less than 0.64 eV below the conduction-band bottom its energy is below zero, so it would form until it had pushed the Fermi level back.", "The charge 0 is stable by only 0.01 eV, which is within this method's error, so it may not be stable at all. Only the nearest neighbours are listed, so longer bonds may be left out. HSE06 often makes so wide a gap too narrow, by a few tenths of an eV or, in the widest, by over 2 eV, so levels may lie further from one edge or both than is given, and one just inside the true gap may be missed. The edges' error also passes into the formation energies of charged states, and of those with a shallow or localised carrier."]}, "run_times": {"this_property": ["Our DFT code, r²SCAN single point, 2 runs (72 atoms): 3 s (6 k-points) and 3 s (24 k-points) on one H100 GPU.", "Our DFT code, r²SCAN single point with band energies, 3 runs (72 atoms, 6 k-points): from 24 s (bands at 14 k-points) to 55 s (bands at 32 k-points) on 16 vCPUs (AMD EPYC), summing to 2.2 min.", "Our DFT code, r²SCAN single point with band energies (72 atoms, 12 k-points, bands at 4 k-points): 4 s on one H100 GPU.", "Our DFT code, HSE06 single point (72 atoms, 4 k-points): 5.5 min on 32 vCPUs (AMD EPYC).", "Our DFT code, r²SCAN DFPT Γ-point phonons, permittivity and Born charges with their ground state (72 atoms, 8 k-points, further k-points of its own for the field's response): 53 min on 16 vCPUs (Intel Xeon).", "pydefect, finite-size charge corrections, 13 runs: 2 to 4 s each on 4 vCPUs, summing to 46 s.", "Its runs, timed or not, include those on the perfect crystal, and any on an element, but not those behind its hull of competing phases."]}}